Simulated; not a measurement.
{"formula": "NbRhS4", "space_group": "Pmn2_1", "property": "one free layer's structure and bands, and the energy to peel it off the crystal", "method": {"name": "r²SCAN+rVV10, with HSE06 for the gap that is marked so", "program": "dft", "known_error": "In our tests its exfoliation energies lay within the wide scatter of measurements for three crystals and 35% under the one measurement for a fourth, the gaps of 11 monolayers were on average a fifth narrower than tunnelling spectra give on a substrate (which itself narrows them), and the ionisation energies of three dichalcogenides were within 0.15 eV of the usual values on a substrate, so that with the narrow gaps their affinities came out 0.4 to 0.6 eV too large, while wide-gap BN's ionisation energy was 1.5 eV too small. Those tests were all without HSE06."}, "notes": ["The layer's values leave out spin–orbit coupling.", "The shortest contact between the crystal's layers is S–S.", "The layer was relaxed with about 14 Å of vacuum between its images, keeping its symmetry, and wasn't tested for distortions or unstable vibrations. Its cell is converged to about 0.3% by its stress, with any steps made between relaxations in fixed cells.", "The space group and the ground state are the bulk crystal's, as are the sizes of the errors in the later notes, though their warnings about the method hold for the layer too."], "caution": "Some of these results are doubtful; see the notes after them.", "values": {"exfoliation_energy_meV_per_Å2": 21.9, "exfoliation_energy_meV_per_atom": 72, "layer_band_gap_eV": 0.51, "layer_gap_is_direct": true, "layer_valence_top_at": "Γ", "layer_conduction_bottom_at": "Γ", "layer_band_gap_hse06_eV": 0.94, "layer_ionisation_energy_eV": 6.17, "layer_electron_affinity_eV": 5.66, "layer_magnetic_order": "none", "layer_thickness_between_outermost_nuclei_Å": 3.21, "layer_strain_when_freed_percent": 0.0, "layer_spacing_in_the_crystal_Å": 5.86, "shortest_contact_between_layers_Å": 3.47}, "structure": {"free_layer": {"layer_group_in_its_standard_setting": "p2_1/m11", "cell": {"a": 3.452, "b": 11.388, "gamma": 90.0}, "columns": ["element", "x", "y", "height_Å"], "atoms": [["Rh", 0.75, 0.3643, -0.022], ["Rh", 0.25, 0.6357, 0.022], ["Nb", 0.75, 0.8463, -0.004], ["Nb", 0.25, 0.1537, 0.004], ["S", 0.25, 0.7896, -1.605], ["S", 0.25, 0.3042, -1.568], ["S", 0.75, 0.0466, -1.311], ["S", 0.75, 0.5443, -1.214], ["S", 0.25, 0.4557, 1.214], ["S", 0.25, 0.9534, 1.311], ["S", 0.75, 0.6958, 1.568], ["S", 0.75, 0.2104, 1.605]], "relaxed_in": "r²SCAN+rVV10"}, "bulk_crystal": {"cell": {"a": 3.452, "b": 11.388, "c": 11.723}, "sites": [["Rh", "2a", 0, 0.0341, 0], ["Rh", "2a", 0, 0.2375, 0.4973], ["Nb", "2a", 0, 0.5522, 1.0007], ["Nb", "2a", 0, 0.7554, 0.4984], ["S", "2a", 0, 0.0577, 0.3948], ["S", "2a", 0, 0.1884, 0.862], ["S", "2a", 0, 0.3515, 0.1119], ["S", "2a", 0, 0.3905, 0.6369], ["S", "2a", 0, 0.5546, 0.3885], ["S", "2a", 0, 0.7017, 0.8659], ["S", "2a", 0, 0.8545, 0.1019], ["S", "2a", 0, 0.9065, 0.632]], "relaxed_in": "r²SCAN+rVV10", "starting_structure": "a guess, made by putting other elements into another crystal's structure, and relaxing or resizing it with learned potentials"}}, "ground_state": {"method": "r²SCAN+rVV10", "program": "dft", "energy_above_hull_meV_per_atom": 0, "magnetic_order": "none"}, "notes_on_the_results": {"notes": ["Where the edges lie is less sure than the gap, since other valleys may come close.", "In HSE06, by the DFT code, at the same positions and without spin–orbit coupling, the layer's gap is 0.94 eV, direct or nearly so. The crystal's gap in HSE06 is 0.84 eV.", "The remaining notes are on the crystal's structure and ground state.", "In r²SCAN+rVV10, a gap as narrow as this crystal's is often half the real one, or less."]}, "run_times": {"this_property": ["r²SCAN+rVV10 single point, 7 runs (24 atoms, 108 k-points): 24 to 42 s each on 16 vCPUs (AMD EPYC), summing to 3.7 min.", "r²SCAN+rVV10 single point, 2 runs (12 atoms, 27 k-points, cell with vacuum): 16 to 29 s each on 4 vCPUs (AMD EPYC).", "r²SCAN+rVV10 relaxation in a fixed cell, 3 runs (12 atoms, 27 k-points, cell with vacuum): from 12 s (5 steps) to 15 s (7 steps) on 16 vCPUs (AMD EPYC), summing to 41 s.", "r²SCAN+rVV10 single point with band energies, 3 runs (12 atoms, 27 k-points, cell with vacuum): from 8 s (bands at 26 k-points) to 14 s (bands at 81 k-points) on 16 vCPUs (AMD EPYC), summing to 32 s.", "HSE06 single point with band energies, 2 runs: 19 s (12 atoms, 10 k-points, bands at 3 k-points, cell with vacuum) and 50 s (24 atoms, 32 k-points, bands at 1 k-point) on 32 vCPUs (AMD EPYC).", "HSE06 single point, 2 runs: 53 s (12 atoms, 10 k-points, cell with vacuum) and 1.9 min (24 atoms, 32 k-points) on 32 vCPUs (AMD EPYC).", "Together these used 3.5 vCPU-hours."]}}